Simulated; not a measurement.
{"material": "amorphous Mg₂Y₂O₅ on monolayer WSe₂", "family": "amorphous insulators on monolayer channels", "design": {"channel": "WSe2", "host": "Mg", "guest": "Y", "share": 0.5, "nitrogen": 0}, "what": "one cell of amorphous Mg₂Y₂O₅", "formula": "Mg24Y24O60", "method": "Quenched from the melt with the learned potential PET-MAD, which also gave the vibrations, and relaxed with its cell in r²SCAN (our DFT code). The gap with vibrations is from one snapshot, so its difference from the gap at rest is noisy. A gap is at Γ. It passes over one filled level for every 20 anions, and up to as many empty ones that are spread over fewer than ten atoms. The optical permittivity is from r²SCAN in VASP.", "check_against_measurements": {"summary": "This method failed its check, against 20 barriers for holes by photoemission on MoS₂ and WS₂ of one or more layers. A change of insulator was 1.31 eV off (root mean square), where 0.5 was allowed and predicting no change gives 1.28. The values were 1.0 eV off, and the worst, one each of TiO₂ and ZnO, 2.5 eV. Three changes of channel on silica were 0.95 eV off, against 0.57. Six conduction edges by internal photoemission were from 0.4 eV too low to 1.4 eV too high. These figures are from before hydrogen was tethered to the anions in the melt. The channel's gap, which the barrier for electrons subtracts, is unchecked, as are the density, the permittivity and the bonds.", "properties": {}}, "caveats": ["By our own rule, a cell is partly crystallised if its cations' strongest Bragg peak is over half a perfect crystal's. Glassy ones have 0.15 to 0.4 of it, and some lie between.", "The hybrid's gaps of these glasses can miss those of real films by about 2 eV either way. Silica's is 9.9 eV against a measured 8.9 (Afanas'ev and Stesmans, 2000)."], "quench_ps": 13.8, "partly_crystallised": false, "density_g_cm3": 4.231, "optical_permittivity_zz": 3.451, "gap_ev": {"r2scan": 3.955, "hse06": 4.907, "dielectric_dependent_pbe0": 5.996, "dielectric_dependent_pbe0_with_vibrations": 5.712}, "cations": {"Mg": {"anions_around": 4.417, "median_bond_angstrom": 2.011}, "Y": {"anions_around": 6.375, "median_bond_angstrom": 2.29}}, "largest_force_left_ev_angstrom": 0.038, "structure_from_learned_potential": {"lattice_angstrom": [[11.297, 0.0, 0.0], [0.0, 11.297, 0.0], [0.0, 0.0, 11.297]], "sites_fractional": [["Y", 0.8639, 0.0883, 0.4097], ["O", 0.1959, 0.6597, 0.4761], ["O", 0.9587, 0.2448, 0.5123], ["Y", 0.2451, 0.4837, 0.2795], ["Mg", 0.03, 0.9478, 0.0313], ["Y", 0.3619, 0.9047, 0.0931], ["O", 0.676, 0.72, 0.0037], ["Mg", 0.382, 0.3217, 0.8069], ["Mg", 0.1212, 0.3381, 0.5819], ["O", 0.0128, 0.8918, 0.2034], ["Mg", 0.8738, 0.9566, 0.8483], ["O", 0.9775, 0.2916, 0.925], ["Y", 0.9522, 0.1998, 0.0997], ["Mg", 0.1051, 0.7542, 0.1442], ["Mg", 0.0873, 0.27, 0.3562], ["Mg", 0.4716, 0.4045, 0.1167], ["Y", 0.1081, 0.4052, 0.8389], ["Y", 0.6154, 0.9142, 0.3677], ["Mg", 0.5912, 0.8626, 0.9284], ["O", 0.9523, 0.7619, 0.0281], ["O", 0.5179, 0.2439, 0.058], ["O", 0.047, 0.9527, 0.8588], ["O", 0.0087, 0.1314, 0.2884], ["Y", 0.6259, 0.4399, 0.645], ["O", 0.3284, 0.0095, 0.9267], ["O", 0.4157, 0.677, 0.7208], ["Mg", 0.8514, 0.4032, 0.9517], ["O", 0.9457, 0.6991, 0.5357], ["O", 0.7562, 0.3741, 0.8108], ["O", 0.439, 0.7777, 0.9568], ["O", 0.4624, 0.864, 0.4976], ["O", 0.6988, 0.2609, 0.6033], ["O", 0.5983, 0.596, 0.4972], ["O", 0.7154, 0.7411, 0.2683], ["Y", 0.6098, 0.0799, 0.6799], ["O", 0.2543, 0.2827, 0.9248], ["Y", 0.0623, 0.742, 0.8584], ["O", 0.1757, 0.7691, 0.7003], ["O", 0.5146, 0.4298, 0.8233], ["Mg", 0.5163, 0.501, 0.3841], ["O", 0.0569, 0.49, 0.6553], ["Y", 0.8665, 0.2445, 0.7122], ["O", 0.4608, 0.134, 0.551], ["Y", 0.6025, 0.2173, 0.4342], ["Mg", 0.2709, 0.6255, 0.0111], ["Y", 0.8696, 0.5953, 0.7039], ["O", 0.0792, 0.2211, 0.7177], ["Y", 0.5245, 0.6121, 0.876], ["O", 0.5473, 0.9017, 0.7592], ["Mg", 0.6197, 0.3045, 0.9021], ["O", 0.2074, 0.1979, 0.4741], ["O", 0.0811, 0.3363, 0.1837], ["Mg", 0.4611, 0.1133, 0.9479], ["O", 0.7659, 0.998, 0.2626], ["O", 0.239, 0.831, 0.2274], ["Y", 0.5736, 0.7506, 0.621], ["O", 0.2044, 0.5737, 0.8591], ["O", 0.1407, 0.4212, 0.4253], ["O", 0.2135, 0.9298, 0.4607], ["O", 0.2622, 0.0176, 0.6923], ["O", 0.8808, 0.7939, 0.7633], ["O", 0.7226, 0.8097, 0.512], ["Mg", 0.2174, 0.2411, 0.1003], ["O", 0.1057, 0.1029, 0.05], ["O", 0.7958, 0.0737, 0.7519], ["O", 0.4813, 0.8289, 0.2401], ["Y", 0.3358, 0.8587, 0.7978], ["O", 0.9182, 0.5109, 0.3476], ["Mg", 0.3553, 0.2732, 0.5422], ["Mg", 0.8564, 0.3708, 0.4441], ["Mg", 0.1037, 0.8017, 0.5381], ["Y", 0.1536, 0.0002, 0.2839], ["O", 0.4308, 0.5552, 0.0461], ["O", 0.5511, 0.1063, 0.2834], ["Mg", 0.0434, 0.5594, 0.4767], ["Y", 0.83, 0.8533, 0.1543], ["O", 0.6712, 0.6185, 0.7404], ["Mg", 0.9928, 0.4935, 0.1867], ["O", 0.1435, 0.5858, 0.1509], ["Mg", 0.4242, 0.184, 0.2083], ["O", 0.7624, 0.2759, 0.058], ["O", 0.3982, 0.5969, 0.3079], ["O", 0.9424, 0.5534, 0.8768], ["Mg", 0.8643, 0.8499, 0.5977], ["Y", 0.2521, 0.5878, 0.6628], ["O", 0.7684, 0.2732, 0.3267], ["Mg", 0.3578, 0.9986, 0.5425], ["O", 0.852, 0.0098, 0.0265], ["O", 0.6894, 0.05, 0.4933], ["Y", 0.1711, 0.1062, 0.8628], ["O", 0.3387, 0.3338, 0.204], ["O", 0.4895, 0.3707, 0.4876], ["Y", 0.5569, 0.6671, 0.1679], ["O", 0.8444, 0.502, 0.0971], ["Y", 0.1123, 0.0755, 0.5846], ["O", 0.1987, 0.7922, 0.9933], ["O", 0.5601, 0.9951, 0.0299], ["O", 0.8021, 0.483, 0.562], ["Mg", 0.8351, 0.6403, 0.9906], ["Y", 0.6732, 0.1124, 0.1277], ["Mg", 0.7447, 0.3936, 0.1938], ["O", 0.9724, 0.9589, 0.5219], ["O", 0.2822, 0.3764, 0.6707], ["O", 0.5959, 0.4725, 0.2286], ["Y", 0.7797, 0.6411, 0.4246], ["O", 0.5152, 0.1941, 0.81], ["O", 0.2975, 0.0808, 0.1806], ["Y", 0.3362, 0.7692, 0.3777]]}, "structure_after_r2scan": {"lattice_angstrom": [[11.336, 0.108, 0.075], [0.108, 11.261, 0.206], [0.075, 0.206, 11.311]], "sites_fractional": [["Y", 0.8622, 0.0867, 0.4101], ["O", 0.1974, 0.6638, 0.4794], ["O", 0.96, 0.2436, 0.5114], ["Y", 0.2493, 0.4828, 0.2795], ["Mg", 0.0101, 0.9544, 0.0303], ["Y", 0.3619, 0.9045, 0.0897], ["O", 0.6773, 0.7133, 0.004], ["Mg", 0.384, 0.3268, 0.8107], ["Mg", 0.127, 0.3406, 0.5875], ["O", 0.0085, 0.8894, 0.1992], ["Mg", 0.8683, 0.9518, 0.841], ["O", 0.992, 0.2972, 0.945], ["Y", 0.9571, 0.2157, 0.1194], ["Mg", 0.1079, 0.755, 0.1373], ["Mg", 0.0934, 0.2694, 0.3669], ["Mg", 0.4744, 0.4021, 0.1169], ["Y", 0.1086, 0.4065, 0.8397], ["Y", 0.6134, 0.9176, 0.3651], ["Mg", 0.5936, 0.8643, 0.9288], ["O", 0.9542, 0.7515, 0.0329], ["O", 0.5203, 0.244, 0.0526], ["O", 0.0407, 0.9555, 0.8609], ["O", 0.0149, 0.1337, 0.2993], ["Y", 0.6247, 0.4418, 0.6429], ["O", 0.3247, 0.0117, 0.9237], ["O", 0.4137, 0.6813, 0.7244], ["Mg", 0.8537, 0.398, 0.9502], ["O", 0.9445, 0.6995, 0.5356], ["O", 0.76, 0.3696, 0.8104], ["O", 0.4445, 0.7782, 0.9609], ["O", 0.4598, 0.8673, 0.4945], ["O", 0.6949, 0.2619, 0.5984], ["O", 0.5974, 0.5973, 0.4976], ["O", 0.7077, 0.7368, 0.2696], ["Y", 0.6086, 0.0798, 0.6777], ["O", 0.2574, 0.2783, 0.9273], ["Y", 0.0591, 0.7408, 0.8589], ["O", 0.1715, 0.7709, 0.7003], ["O", 0.5163, 0.433, 0.8227], ["Mg", 0.5172, 0.5049, 0.3848], ["O", 0.0583, 0.4918, 0.6566], ["Y", 0.8619, 0.2462, 0.6995], ["O", 0.4621, 0.1334, 0.5484], ["Y", 0.602, 0.2211, 0.43], ["Mg", 0.2714, 0.621, 0.009], ["Y", 0.8696, 0.5928, 0.7034], ["O", 0.0739, 0.223, 0.7219], ["Y", 0.5282, 0.6145, 0.8758], ["O", 0.5551, 0.8994, 0.7582], ["Mg", 0.6195, 0.3031, 0.899], ["O", 0.2123, 0.2017, 0.4876], ["O", 0.0872, 0.3389, 0.1933], ["Mg", 0.4538, 0.1174, 0.9464], ["O", 0.772, 0.9952, 0.2604], ["O", 0.2374, 0.828, 0.223], ["Y", 0.5707, 0.7547, 0.6204], ["O", 0.2039, 0.5713, 0.8603], ["O", 0.1432, 0.4234, 0.4277], ["O", 0.2119, 0.9339, 0.4549], ["O", 0.2588, 0.0164, 0.692], ["O", 0.8817, 0.7912, 0.7632], ["O", 0.7219, 0.8109, 0.511], ["Mg", 0.22, 0.2426, 0.1026], ["O", 0.0962, 0.0985, 0.0611], ["O", 0.7966, 0.0735, 0.7418], ["O", 0.4803, 0.8326, 0.2394], ["Y", 0.3271, 0.8575, 0.8034], ["O", 0.9238, 0.5203, 0.3483], ["Mg", 0.3584, 0.2747, 0.5495], ["Mg", 0.8621, 0.3748, 0.4393], ["Mg", 0.1017, 0.8054, 0.5372], ["Y", 0.1489, 0.9968, 0.2733], ["O", 0.4318, 0.5533, 0.0451], ["O", 0.5579, 0.1078, 0.2806], ["Mg", 0.0472, 0.5631, 0.4781], ["Y", 0.8276, 0.8428, 0.1563], ["O", 0.6721, 0.6184, 0.7364], ["Mg", 0.9959, 0.4978, 0.1877], ["O", 0.1476, 0.585, 0.1485], ["Mg", 0.4274, 0.1789, 0.204], ["O", 0.765, 0.2707, 0.0598], ["O", 0.3974, 0.5998, 0.307], ["O", 0.9415, 0.5504, 0.8761], ["Mg", 0.8619, 0.8483, 0.5968], ["Y", 0.2529, 0.5915, 0.6652], ["O", 0.7767, 0.276, 0.3277], ["Mg", 0.3532, 0.0039, 0.5381], ["O", 0.8296, 0.9878, 0.0152], ["O", 0.6877, 0.0511, 0.4903], ["Y", 0.1636, 0.1091, 0.8688], ["O", 0.3419, 0.3315, 0.2052], ["O", 0.4892, 0.3736, 0.4905], ["Y", 0.5521, 0.6686, 0.1658], ["O", 0.849, 0.4919, 0.0979], ["Y", 0.1077, 0.0757, 0.5882], ["O", 0.2043, 0.7892, 0.9827], ["O", 0.5525, 0.9953, 0.0283], ["O", 0.8052, 0.4786, 0.563], ["Mg", 0.8373, 0.6353, 0.9919], ["Y", 0.6768, 0.1033, 0.1164], ["Mg", 0.7414, 0.3895, 0.1911], ["O", 0.9725, 0.9574, 0.5239], ["O", 0.2832, 0.3786, 0.6754], ["O", 0.5936, 0.4688, 0.2285], ["Y", 0.7796, 0.6423, 0.4278], ["O", 0.5167, 0.1961, 0.8075], ["O", 0.2989, 0.0821, 0.1755], ["Y", 0.336, 0.7724, 0.3769]]}, "run_times": ["r²SCAN and HSE06 on the channel in our DFT code, 2 runs (3 to 12 atoms): 24 to 45 s each on 16 vCPUs (AMD EPYC, Intel Xeon).", "melt, quench and vibrations of the glass with PET-MAD, 6 runs (108 atoms): 1,428 to 1,977 s each on 4 vCPUs (AMD EPYC).", "r²SCAN relaxation of the glass in our DFT code, 6 runs (108 atoms): 84 to 479 s each on 16 vCPUs (AMD EPYC, Intel Xeon).", "levels of the glass in our DFT code, once with HSE06 and twice with dielectric-dependent PBE0, 6 runs (108 atoms): 195 to 563 s each on 16 vCPUs (AMD EPYC, Intel Xeon).", "melt and quench of the film with PET-MAD, 16 runs (147 atoms): 1,345 to 2,905 s each on 4 vCPUs (AMD EPYC, Intel Xeon).", "relaxation of the sheet on the film with PET-MAD and D3, 16 runs (183 atoms): 555 to 850 s each on 4 vCPUs (AMD EPYC).", "r²SCAN+rVV10 relaxation of the stack in our DFT code, 16 runs (183 atoms): 96 to 164 s each on 16 vCPUs (AMD EPYC, Intel Xeon)."]}